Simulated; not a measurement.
{"formula": "Cu2(OH)3Cl", "space_group": "P2_1/c", "property": "magnetic ground state among collinear orders", "method": {"name": "r²SCAN+U (U = 3 eV on Cu)", "program": "dft", "known_error": "It can choose the wrong order, or give one to a crystal that really has none, and on three antiferromagnets of divalent Cu in our tests, r²SCAN with a U made the strongest coupling 1.3 to 1.9 times the measured one. Its competing phases and elements may have used any of our builds. Put on one zero, their energies agreed within 0.13 meV per atom in nine of ten, but about one magnetic run in fifty ended in another state."}, "notes": ["The moments are spins alone, and a site's is that within a sphere whose radius is about 0.4 of its atom's shortest bond.", "A label such as Cu1 counts that element's sites, in the structure's order.", "In our tests on ten oxides and oxychlorides of divalent Cu, the gap in r²SCAN with a U missed measured ones by 0.4 eV on average, and was from 1.0 too narrow to 0.4 too wide."], "caution": "Some of these results are doubtful; see the notes after them.", "values": {"magnetic_order": "antiferromagnetic", "kind_of_order_is_decided_in_this_method": false, "net_moment_μB_per_formula_unit": 0.0, "site_moments_μB": {"Cu1": [0.73, -0.73], "Cu2": [0.72, -0.72], "Cu3": [0.72, -0.72]}, "list_of_orders": [{"order": "spins opposed in half of the Cu1–Cu3 pairs at 2.97 Å, half of the Cu1–Cu2 pairs at 3.08 Å, half of the Cu1–Cu3 pairs at 3.12 Å and all of the Cu2–Cu3 pairs at 4.99 Å", "energy_meV_per_magnetic_atom": -15.5}, {"order": "spins opposed in none of the Cu1–Cu3 pairs at 2.97 Å, none of the Cu1–Cu2 pairs at 3.08 Å, all of the Cu1–Cu3 pairs at 3.12 Å and none of the Cu2–Cu3 pairs at 4.99 Å", "energy_meV_per_magnetic_atom": -15.3}, {"order": "spins opposed in half of the Cu1–Cu3 pairs at 2.97 Å, half of the Cu1–Cu2 pairs at 3.08 Å, half of the Cu1–Cu3 pairs at 3.12 Å and none of the Cu2–Cu3 pairs at 4.99 Å", "energy_meV_per_magnetic_atom": -15.1}, {"order": "the ground state's order (spins opposed in all of the Cu1–Cu3 pairs at 2.97 Å, all of the Cu1–Cu2 pairs at 3.08 Å, none of the Cu1–Cu3 pairs at 3.12 Å and none of the Cu2–Cu3 pairs at 4.99 Å)", "energy_meV_per_magnetic_atom": -15.1}, {"order": "parallel spins", "energy_meV_per_magnetic_atom": 0}]}, "structure": {"cell": {"a": 6.155, "b": 6.852, "c": 10.05, "beta": 117.01}, "sites": [["Cu", "2a", 0, 0, 0], ["Cu", "2b", 0.5, 0, 0], ["Cu", "4e", 0.0098, 0.2338, 0.2521], ["O", "4e", 0.1445, 0.5201, 0.7246], ["O", "4e", 0.2173, 0.6772, 0.4607], ["O", "4e", 0.262, 0.2089, 0.9507], ["H", "4e", 0.3023, 0.1853, 0.5224], ["H", "4e", 0.2649, 0.7099, 0.0278], ["H", "4e", 0.3225, 0.5216, 0.77], ["Cl", "4e", 0.3079, 0.5066, 0.1911]], "relaxed_in": "r²SCAN+U (U = 3 eV on Cu)", "starting_structure": "a measured one from the Crystallography Open Database"}, "measured": ["The measured magnetic order is antiferromagnetic, at low temperature (quoted by Zhao et al., arXiv:1904.03798, 2019).", "A real order can be non-collinear, or repeat over a longer distance than any of the few arrangements that are calculated."], "ground_state": {"method": "r²SCAN+U", "program": "dft", "energy_above_hull_meV_per_atom": 0}, "notes_on_the_results": {"notes": ["By their coarse meshes of k-points, the list's energies can be several meV off.", "The magnetic order is undecided, since the lowest states are too close to rank with confidence. One of them has a net moment of 0.5 μB per formula unit, and the values are for another. Spins are opposed in all of the Cu1–Cu3 pairs at 2.97 Å and in all of the Cu1–Cu2 pairs at 3.08 Å.", "This is the lowest state found from 54 collinear starts. The list's distances and energies, per Cu, are from rougher runs with fewer k-points, on the structure relaxed from parallel spins. With the two compared states relaxed and with the full k-points, this state lies 16.8 meV per Cu below parallel spins. The order that is lowest in the list has no final run to set against this one, so the pattern of the opposed spins is in doubt. The gap depends on the order: in r²SCAN+U and on the same k-points, another state, with a net moment of 0.5 μB per formula unit, has a gap that is 0.10 eV narrower. The list leaves out further states, from −14.8 up.", "The electrons with a U may settle in several states, and this is the lowest that a search found in this cell."]}}